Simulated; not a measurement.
{"formula": "Ag2CO3", "space_group": "P2_1/m", "property": "surface energy and band edges", "of": {"face": "(1 0 -1)", "termination": "2 O, with C at 0.09 Å beneath it as cut"}, "method": {"name": "r²SCAN on a slab, with HSE06 for the band edges that are marked so", "program": "dft", "known_error": "In our tests on ten faces, ionisation energies were on average 0.4 eV off in HSE06 and 0.8 in r²SCAN, and up to 1.1 and 1.7 too low (MgO), and seven faces' affinities 0.3 and 0.4 eV off on average, and up to 0.9 and 1.2; the surface energy is untested."}, "notes": ["The band edges are the crystal's own, and leave out the face's states in the gap.", "The slab is bare and stoichiometric. A learned potential (PET-OMat) chose its cut and starting positions, from which r²SCAN relaxed it, with its middle held. A reconstruction may have been missed.", "The remaining notes are on the crystal's structure and ground state.", "r²SCAN puts Cu's and Ag's filled d levels too high, so such a compound's gap is typically 0.8 to 1.5 eV too narrow, and can close."], "values": {"surface_energy_J_per_m2": 0.19, "ionisation_energy_eV": 5.16, "electron_affinity_eV": 4.35, "ionisation_energy_hse06_eV": 5.89, "electron_affinity_hse06_eV": 4.02, "gap_at_face_eV": 0.59, "filled_surface_states_above_valence_top_eV": 0.23, "tensile_surface_stress_averaged_over_directions_N_per_m": 0.5, "outer_atoms_move_out_from_slab_middle_A": {"O": 0.0}}, "structure": {"cell": {"a": 3.181, "b": 9.642, "c": 4.904, "beta": 93.62}, "sites": [["Ag", "4f", 0.236, 0.0716, 0.2007], ["C", "2e", 0.797, 0.25, 0.7148], ["O", "2e", 0.9738, 0.25, 0.9603], ["O", "4f", 0.2906, 0.6348, 0.4068]], "relaxed_in": "r²SCAN", "starting_structure": "a measured one from the Crystallography Open Database", "slab": {"atoms": 72, "thickness_A": 16.5, "surface_cell": {"a": 5.67, "b": 9.64, "gamma": 90.0}}}, "ground_state": {"method": "r²SCAN", "program": "dft", "energy_above_hull_meV_per_atom": 0, "magnetic_order": "none"}, "notes_on_the_results": {"notes": ["The cut breaks 11.0 Ag–Ag (3.00 to 3.18 Å) bonds per nm², besides 7.3 Ag–O (2.70 Å) contacts, for the two new faces together."]}, "run_times": {"this_property": ["The learned potential PET-OMat, screening and relaxations of candidate slabs, 3 runs (at most 128 atoms): from 2.6 min (1 face) to 8.5 min (13 faces) on 16 vCPUs, summing to 14 min.", "r²SCAN relaxation in a fixed cell, 8 runs (cell with vacuum): from 1.9 min (72 atoms, 12 k-points, 4 steps) to 8.9 min (72 atoms, 12 k-points, 10 steps) on 16 vCPUs, summing to 33 min.", "r²SCAN single point, 11 runs (cell with vacuum): from 11 s (48 atoms, 6 k-points) to 39 s (72 atoms, 15 k-points) on 16 vCPUs, summing to 5.1 min.", "r²SCAN single point, 4 runs: from 8 s (12 atoms, 195 k-points) to 25 s (48 atoms, 6 k-points, cell with vacuum) on 4 vCPUs (AMD EPYC), summing to 54 s.", "r²SCAN single point with band energies, 4 runs (72 atoms, cell with vacuum): from 73 s (15 k-points, bands at 18 k-points) to 2.3 min (15 k-points, bands at 22 k-points) on 16 vCPUs (AMD EPYC), summing to 6.7 min.", "r²SCAN single point with band energies, 2 runs (12 atoms, bands at 1 k-point): 6 s (135 k-points) and 7 s (108 k-points) on 4 vCPUs (AMD EPYC).", "HSE06 single point with band energies (12 atoms, 108 k-points, bands at 5 k-points): 87 s on 16 vCPUs (AMD EPYC).", "HSE06 single point, 4 runs (48 atoms, cell with vacuum): from 7.5 min (6 k-points) to 9.2 min (8 k-points) on 16 vCPUs (AMD EPYC), summing to 34 min.", "Together these used 25 vCPU-hours.", "These runs were for 4 cuts of its faces together."]}}